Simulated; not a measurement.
{"material": "ZrRuSi on 3C-SiC(001)", "family": "contacts to silicon carbide", "design": {"semiconductor": "3C-SiC", "face": "(001)", "contact": "ZrRuSi"}, "name": "ZrRuSi on 3C-SiC(001)", "semiconductor": "3C-SiC", "semiconductor_face": "(001)", "contact": "ZrRuSi", "contact_structure": "relaxed from COD 1527597", "contact_space_group": "P-62m", "spin": "none, so any magnetic order is left out", "terminating_element": null, "segregated_element": null, "method": "Periodic cells of alternating semiconductor and contact, each with two interfaces and its own orientation of the contact, which takes the strain. The learned potential PET-MAD chose each cell's endings and arrangement. Our DFT code then relaxed all but the semiconductor's middle in r²SCAN (PAW, 480 eV). A barrier joins r²SCAN's Fermi level to the bulk's HSE06 band edges through the electrostatic potential in that middle, with spin–orbit coupling in the valence edge. It and the interface energy are means of the cell's two interfaces. The interface energy is against the bulk semiconductor and the strained contact, whose strain energy is the learned potential's, at the chemical potentials given, which are in the middle of any range that is left free, and against the pure element for any added atoms. That with no reservoir has each cell at the potentials that favour it least, of those that the two crystals allow. A relaxation has settled once its forces are under 0.12 eV/Å and the next step promises under 0.03 eV, or once they are under 0.35 eV/Å and two steps have gained under 0.03 eV.", "check_against_measurements": {"summary": "This method failed its comparison with measurements on such contacts. Against 8 published barriers of cleanly laid or reacted contacts on bare 6H-SiC, it was 0.39 eV off (root mean square), and 0.18 eV too high on average. Seven more, on oxygen-covered 3C-SiC, were 0.71 eV too low. Over all 15, the difference between two contacts was 0.51 eV off, which is worse than the 0.41 eV of predicting none, and had the right sign in only 12 of 23 pairs that differ by 0.2 eV or more. Most compounds, and interface energies, are unchecked. The calculated gaps are 0.11 to 0.14 eV under the measured ones in Hara's thesis (Kyoto University). So these values are this method's, and aren't known to be a real contact's.", "properties": {}}, "notes": ["with one cell, the barrier is that of the arrangement found, and another search could give a different one", "every interface is clean and at 0 K; the search lets the outer 3 to 4 Å of each crystal mix, which for a reactive metal can take up most or all of the contact, as that may be only 11 Å thick", "the search is short and can miss the lowest arrangement, and the barriers have no image lowering or band bending", "the k-mesh is shifted to leave out the zone's centre, so states at a band's very edge aren't sampled; a negative barrier means that the Fermi level lies in the band, and its size is rough", "VASP supplied the band edges' small steps from the k-mesh to the true extrema, and the spin–orbit shift"], "electron_barrier_eV": 0.35, "hole_barrier_eV": 1.87, "hse06_band_gap_eV": 2.22, "interface_energy_J_per_m2": 2.14, "interface_energy_with_no_reservoir_J_per_m2": 3.11, "values_are": "means over the cells", "cells_without_a_result": 0, "barrier_standard_error_eV": 0.27, "barrier_standard_error_is": "from the 0.27 eV by which such a contact's cells usually scatter", "chemical_potentials_against_the_elements_eV": {"Si": -0.36, "C": -0.36, "Zr": -1.31, "Ru": -1.31}, "cells": [{"contact_face": "(10-10)", "contact_strains_percent": [3.1, -6.9], "area_angstrom2": 47.4, "formula": "C45Ru14Si67Zr17", "electron_barrier_eV": 0.35, "hole_barrier_eV": 1.87, "interface_energy_J_per_m2": 2.14, "rough_electron_barriers_at_the_semiconductors_upper_and_lower_faces_from_the_field_in_its_middle_eV": [0.48, 0.22], "k_mesh": [4, 4, 1], "largest_force_eV_per_angstrom": 0.102, "relaxation_settled": true, "thickest_mixed_layer_angstrom": 0.1, "contact_atoms": 47, "contact_atoms_over_3.6_angstrom_from_the_semiconductors": 33, "structure_from_the_learned_potential": {"lattice_angstrom": [[3.079, 6.157, 0.0], [-6.157, 3.079, 0.0], [1.935, -0.41, 37.778]], "species": ["Ru", "Ru", "Si", "Si", "Zr", "Zr", "Zr", "Si", "Zr", "Si", "Ru", "Zr", "Si", "Si", "Si", "Si", "Si", "C", "C", "C", "C", "C", "Si", "Si", "Si", "Si", "Si", "C", "C", "C", "C", "C", "Si", "Si", "Si", "Si", "Si", "C", "C", "C", "C", "C", "Si", "Si", "Si", "Si", "Si", "C", "C", "C", "C", "C", "Si", "Si", "Si", "Si", "Si", "C", "C", "C", "C", "C", "Si", "Si", "Si", "Si", "Si", "C", "C", "C", "C", "C", "Si", "Si", "Si", "Si", "Si", "C", "C", "C", "C", "C", "Si", "Si", "Si", "Si", "Si", "C", "C", "C", "C", "C", "Si", "Si", "Si", "Si", "Si", "C", "C", "C", "C", "C", "Si", "Si", "Si", "Si", "Si", "Ru", "Si", "Si", "Si", "Zr", "Zr", "Zr", "Zr", "Si", "Si", "Ru", "Ru", "Si", "Si", "Zr", "Zr", "Ru", "Ru", "Ru", "Ru", "Si", "Si", "Zr", "Zr", "Zr", "Zr", "Si", "Si", "Ru", "Ru", "Si", "Si", "Zr", "Zr", "Ru", "Ru"], "cartesian_positions_angstrom": [[-4.655, 3.298, -14.968], [-1.236, 1.632, -14.95], [0.624, 5.6, -14.452], [-2.558, 7.19, -14.338], [-1.915, 4.551, -14.088], [1.16, 2.969, -14.191], [-0.319, 7.574, -12.869], [-4.048, 4.004, -12.608], [2.694, 6.066, -12.565], [-0.957, 2.555, -12.553], [0.077, 4.712, -12.191], [-2.979, 6.223, -11.568], [-4.81, 4.491, -10.412], [-1.791, 1.548, -10.371], [-1.298, 4.567, -10.32], [-1.255, 7.788, -10.316], [1.381, 4.703, -10.294], [-4.598, 6.123, -9.352], [-1.569, 6.171, -9.295], [-1.54, 3.068, -9.257], [-4.601, 3.098, -9.201], [1.53, 6.199, -9.213], [0.011, 3.058, -8.197], [-3.083, 6.147, -8.188], [-0.021, 6.176, -8.161], [3.077, 6.162, -8.154], [-3.065, 3.106, -8.142], [0.001, 4.609, -7.107], [-3.093, 7.686, -7.1], [0.011, 1.545, -7.08], [-3.072, 4.637, -7.076], [-3.088, 1.552, -7.073], [1.534, 4.616, -5.995], [-1.549, 7.696, -5.988], [-1.533, 4.619, -5.99], [-1.538, 1.543, -5.988], [-4.614, 4.625, -5.982], [-4.621, 3.08, -4.904], [1.538, 3.083, -4.901], [1.54, 6.156, -4.907], [-1.539, 3.081, -4.903], [-1.538, 6.158, -4.904], [0.0, 6.157, -3.81], [-3.079, 3.079, -3.81], [-3.079, 6.157, -3.81], [0.0, 0.0, -3.81], [0.0, 3.079, -3.81], [-3.079, 1.539, -2.721], [-3.079, 4.618, -2.721], [-3.079, 7.696, -2.721], [0.0, 1.539, -2.721], [0.0, 4.618, -2.721], [1.539, 4.618, -1.633], [-1.539, 1.539, -1.633], [-1.539, 4.618, -1.633], [-1.539, 7.696, -1.633], [-4.618, 4.618, -1.633], [1.539, 6.157, -0.544], [-1.539, 3.079, -0.544], [-1.539, 6.157, -0.544], [-4.618, 3.079, -0.544], [1.539, 3.079, -0.544], [-3.079, 6.157, 0.544], [0.0, 0.0, 0.544], [0.0, 3.079, 0.544], [0.0, 6.157, 0.544], [-3.079, 3.079, 0.544], [-3.079, 7.696, 1.633], [0.0, 1.539, 1.633], [0.0, 4.618, 1.633], [-3.079, 1.539, 1.633], [-3.079, 4.618, 1.633], [-1.539, 4.618, 2.721], [-1.539, 7.696, 2.721], [-4.618, 4.618, 2.721], [1.539, 4.618, 2.721], [-1.539, 1.539, 2.721], [-1.539, 6.157, 3.81], [-4.618, 3.079, 3.81], [1.539, 3.079, 3.81], [1.539, 6.157, 3.81], [-1.539, 3.079, 3.81], [-0.001, 3.072, 4.899], [0.003, 6.159, 4.894], [-3.08, 3.074, 4.896], [-3.078, 6.162, 4.901], [0.0, -0.004, 4.903], [0.017, 4.622, 5.973], [-3.082, 4.614, 5.978], [-0.006, 7.694, 5.998], [-0.022, 1.527, 6.002], [-3.061, 7.701, 6.011], [-1.526, 4.613, 7.04], [-4.628, 4.618, 7.061], [1.548, 4.62, 7.078], [-1.571, 1.537, 7.108], [-1.519, 7.685, 7.114], [1.538, 3.08, 8.135], [-1.527, 3.101, 8.144], [-1.516, 6.129, 8.172], [-4.626, 3.073, 8.204], [1.504, 6.144, 8.224], [-3.084, 5.924, 9.193], [-3.059, 3.43, 9.206], [-0.018, 0.197, 9.236], [0.017, 3.105, 9.261], [-0.031, 5.793, 9.324], [0.075, 1.51, 11.138], [-2.215, 2.597, 11.219], [-3.543, 8.214, 11.375], [-0.699, 6.74, 11.498], [-3.149, 5.421, 11.801], [0.092, 4.211, 11.846], [-4.575, 2.639, 13.037], [-1.586, 0.831, 13.166], [0.88, 2.135, 13.458], [-2.072, 3.602, 13.529], [2.227, 4.302, 13.954], [-1.158, 5.967, 13.987], [0.85, 5.762, 15.49], [-2.068, 7.628, 15.433], [-0.311, 3.416, 15.482], [-3.425, 4.938, 15.421], [0.006, 0.572, 15.456], [-2.799, 1.976, 15.46], [2.219, 4.296, 16.898], [-1.15, 5.984, 16.906], [0.91, 2.044, 17.421], [-2.162, 3.588, 17.411], [-1.554, 0.963, 17.825], [-4.596, 2.57, 17.904], [0.005, 4.081, 18.93], [-3.071, 5.623, 18.932], [2.443, 5.137, 19.39], [-0.613, 6.661, 19.376], [0.388, 1.356, 19.875], [-2.402, 2.754, 19.864], [-0.672, 2.727, 21.514], [-3.71, 4.356, 21.186], [1.181, 6.472, 21.411], [-1.856, 8.01, 21.328], [1.568, 3.617, 21.31], [-1.315, 5.057, 21.317]]}, "structure_relaxed_in_r2scan": {"lattice_angstrom": [[3.079, 6.157, 0.0], [-6.157, 3.079, 0.0], [1.806, -0.33, 37.832]], "species": ["Ru", "Ru", "Si", "Si", "Zr", "Zr", "Zr", "Si", "Zr", "Si", "Ru", "Zr", "Si", "Si", "Si", "Si", "Si", "C", "C", "C", "C", "C", "Si", "Si", "Si", "Si", "Si", "C", "C", "C", "C", "C", "Si", "Si", "Si", "Si", "Si", "C", "C", "C", "C", "C", "Si", "Si", "Si", "Si", "Si", "C", "C", "C", "C", "C", "Si", "Si", "Si", "Si", "Si", "C", "C", "C", "C", "C", "Si", "Si", "Si", "Si", "Si", "C", "C", "C", "C", "C", "Si", "Si", "Si", "Si", "Si", "C", "C", "C", "C", "C", "Si", "Si", "Si", "Si", "Si", "C", "C", "C", "C", "C", "Si", "Si", "Si", "Si", "Si", "C", "C", "C", "C", "C", "Si", "Si", "Si", "Si", "Si", "Ru", "Si", "Si", "Si", "Zr", "Zr", "Zr", "Zr", "Si", "Si", "Ru", "Ru", "Si", "Si", "Zr", "Zr", "Ru", "Ru", "Ru", "Ru", "Si", "Si", "Zr", "Zr", "Zr", "Zr", "Si", "Si", "Ru", "Ru", "Si", "Si", "Zr", "Zr", "Ru", "Ru"], "cartesian_positions_angstrom": [[-4.632, 3.305, -14.989], [-1.224, 1.616, -14.979], [0.64, 5.586, -14.436], [-2.534, 7.186, -14.369], [-1.912, 4.551, -14.075], [1.171, 2.928, -14.151], [-0.299, 7.543, -12.832], [-4.002, 3.939, -12.561], [2.722, 6.035, -12.603], [-0.977, 2.55, -12.583], [0.102, 4.678, -12.201], [-3.004, 6.228, -11.519], [-4.892, 4.489, -10.392], [-1.68, 1.501, -10.374], [-1.302, 4.555, -10.351], [-1.242, 7.774, -10.323], [1.428, 4.766, -10.321], [-4.601, 6.14, -9.368], [-1.555, 6.159, -9.296], [-1.539, 3.06, -9.266], [-4.601, 3.081, -9.198], [1.525, 6.195, -9.158], [0.013, 3.059, -8.207], [-3.081, 6.142, -8.194], [-0.021, 6.171, -8.146], [3.082, 6.15, -8.142], [-3.064, 3.102, -8.15], [-0.003, 4.603, -7.095], [-3.089, 7.677, -7.087], [0.018, 1.547, -7.077], [-3.07, 4.631, -7.073], [-3.092, 1.551, -7.065], [1.535, 4.612, -5.994], [-1.547, 7.695, -5.984], [-1.534, 4.616, -5.988], [-1.536, 1.542, -5.991], [-4.612, 4.624, -5.984], [-4.621, 3.08, -4.9], [1.539, 3.08, -4.897], [1.541, 6.155, -4.906], [-1.54, 3.079, -4.9], [-1.536, 6.155, -4.899], [0.0, 6.157, -3.81], [-3.079, 3.079, -3.81], [-3.079, 6.157, -3.81], [0.0, 0.0, -3.81], [0.0, 3.079, -3.81], [-3.079, 1.539, -2.721], [-3.079, 4.618, -2.721], [-3.079, 7.696, -2.721], [0.0, 1.539, -2.721], [0.0, 4.618, -2.721], [1.539, 4.618, -1.633], [-1.539, 1.539, -1.633], [-1.539, 4.618, -1.633], [-1.539, 7.696, -1.633], [-4.618, 4.618, -1.633], [1.539, 6.157, -0.544], [-1.539, 3.079, -0.544], [-1.539, 6.157, -0.544], [-4.618, 3.079, -0.544], [1.539, 3.079, -0.544], [-3.079, 6.157, 0.544], [0.0, 0.0, 0.544], [0.0, 3.079, 0.544], [0.0, 6.157, 0.544], [-3.079, 3.079, 0.544], [-3.079, 7.696, 1.633], [0.0, 1.539, 1.633], [0.0, 4.618, 1.633], [-3.079, 1.539, 1.633], [-3.079, 4.618, 1.633], [-1.539, 4.618, 2.721], [-1.539, 7.696, 2.721], [-4.618, 4.618, 2.721], [1.539, 4.618, 2.721], [-1.539, 1.539, 2.721], [-1.539, 6.157, 3.81], [-4.618, 3.079, 3.81], [1.539, 3.079, 3.81], [1.539, 6.157, 3.81], [-1.539, 3.079, 3.81], [0.001, 3.076, 4.898], [0.003, 6.163, 4.896], [-3.079, 3.078, 4.899], [-3.078, 6.166, 4.902], [0.002, 0.001, 4.903], [0.018, 4.624, 5.966], [-3.086, 4.618, 5.98], [-0.011, 7.698, 5.998], [-0.026, 1.53, 5.997], [-3.061, 7.706, 6.004], [-1.52, 4.621, 7.036], [-4.636, 4.632, 7.061], [1.553, 4.628, 7.073], [-1.574, 1.547, 7.107], [-1.523, 7.69, 7.12], [1.53, 3.096, 8.118], [-1.528, 3.109, 8.13], [-1.503, 6.131, 8.167], [-4.645, 3.076, 8.208], [1.51, 6.148, 8.23], [-3.078, 5.925, 9.174], [-3.07, 3.479, 9.184], [-0.021, 0.237, 9.259], [0.02, 3.121, 9.262], [-0.031, 5.786, 9.324], [0.01, 1.561, 11.145], [-2.296, 2.69, 11.215], [-3.715, 8.317, 11.405], [-0.922, 6.794, 11.447], [-3.295, 5.581, 11.795], [-0.046, 4.297, 11.836], [-4.675, 2.709, 12.996], [-1.699, 0.944, 13.161], [0.76, 2.202, 13.463], [-2.198, 3.72, 13.487], [2.068, 4.421, 13.994], [-1.225, 6.051, 13.983], [0.724, 5.854, 15.534], [-2.163, 7.752, 15.428], [-0.431, 3.498, 15.479], [-3.532, 5.033, 15.429], [-0.138, 0.684, 15.466], [-2.893, 2.077, 15.459], [2.121, 4.374, 16.906], [-1.272, 6.079, 16.909], [0.788, 2.147, 17.429], [-2.257, 3.67, 17.422], [-1.671, 1.038, 17.838], [-4.701, 2.667, 17.924], [-0.113, 4.147, 18.983], [-3.189, 5.686, 18.954], [2.337, 5.216, 19.399], [-0.72, 6.744, 19.389], [0.264, 1.438, 19.9], [-2.489, 2.82, 19.899], [-0.774, 2.808, 21.572], [-3.858, 4.341, 21.178], [1.073, 6.511, 21.434], [-1.989, 8.041, 21.358], [1.551, 3.623, 21.348], [-1.515, 5.17, 21.363]]}}], "notes_on_the_results": {"notes": ["the search could add or remove atoms at the chemical potentials given, as if from a reservoir, and the interface energy includes what that gained; had the two crystals been their only source, with pure elements left over, the same cells would give 3.11 J/m², or less if those elements reacted in turn"]}, "run_times": ["structure search with the learned potential PET-MAD (143 atoms): 613 s on 16 vCPUs (Intel Xeon).", "r²SCAN relaxation in our DFT code (143 atoms): 191 s on 16 vCPUs (Intel Xeon).", "r²SCAN single point in our DFT code (143 atoms): 575 s on 16 vCPUs (Intel Xeon)."]}